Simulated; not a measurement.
{"fragment": "CHCCHCHC", "formula": "C5H3", "face": "Ni₂Al₃(10-11)", "about": "Part of a network of reactions for the thermal atomic layer deposition of Ni2Al3 on itself. The slab was cut from the crystal at rev-vdW-DF2's lattice (a = 4.023, c = 4.895 Å), and is 8.5 Å thick, with its lowest 56% of atoms held and Al outermost. In rev-vdW-DF2 it had the lowest surface energy of 27 endings of 9 low-index faces that aren't polar, each in its smallest cell, at chemical potentials midway between those of the film's equilibria with its two neighbouring solids. In rev-vdW-DF2's tests of this slab with Cl, CO and an adatom, a finer k-mesh than the energies' moved an energy of adsorption by up to 0.01 eV (0.9%), a wider cell (where the site was the same) by 0.01 eV (0.9%), and more held layers by 0.04 eV (2.9%), where the percentages are of those energies' mean size.", "method": "Plane-wave PAW DFT. rev-vdW-DF2 made the structures and vibrations, from starts that learned potentials proposed, and r²SCAN+rVV10, optB88-vdW and RPBE are single points on those structures. optB88-vdW is close kin to rev-vdW-DF2, so their agreement shows little, and RPBE has no dispersion, so it binds large fragments too weakly. A star marks what is adsorbed. Each fragment is alone in its cell on a clean face, where a film that grows is crowded and rough. Energies are electronic, with no zero-point energy unless they say so. The slab is Al60Ni30, with its lowest 50 atoms held, in a cell of 1.21 nm² by 25 Å, with a dipole correction. Its k-mesh is 2×2 shifted for structures and 3×3 for energies, which are extrapolated from a Gaussian smearing of 0.2 eV. Each energy had a search for lower electronic states. rev-vdW-DF2's also tested for a magnet, and the other methods have spin only where it found one. Free molecules and solids were relaxed in rev-vdW-DF2 too, in cells and meshes of their own, and each method has one cutoff for them and the slab. Atoms count as bonded within 1.22 times the sum of their covalent radii plus 0.1 Å, and hollows of different stacking aren't told apart. Wavenumbers are with the slab held still, so by the reduced mass the stretch of a bond to one of its atoms is too low, by up to about half where that atom is much the lighter.", "search": "The learned potential PET-MAD relaxed 112 starts, which were made by docking it at random sites. It then tried 96 changes to the lowest. Another learned potential relaxed 144 more starts. DFT relaxed 2 of the proposed structures.", "known_errors": ["Against 9 binding energies of H, O and small molecules on Ru, Rh and Ir, derived from measurements, the mean absolute error was 0.33 eV (29% of the mean size) in rev-vdW-DF2, 0.49 (43%) in r²SCAN+rVV10, 0.33 (29%) in optB88-vdW and 0.29 (25%) in RPBE. In rev-vdW-DF2, all of them were too strong. RPBE's error is mostly that of NH₃ and two alkanes, which it binds too weakly or not at all. In rev-vdW-DF2, 7 differences between them of over 0.2 eV (0.61 on average) were 25% off, and 100% had the right sign. So rev-vdW-DF2 missed our pass mark (0.2 eV and 25%, with differences under 50% off and 85% right in sign). Trends between faces are barely tested. No measured case had a halogen, a precursor or a large ligand, or was on Mo or a compound.", "A random 75 early fragments were searched again, about three times as hard and from another seed. In rev-vdW-DF2 that found a state over 0.1 eV lower (3% of a mean formation energy) in 6 of them, by at most 0.8 eV. The larger ones among them had had about 50 to 65 starts on PET-MAD, where later ones have 112."], "first_starts_that_became_something_else_on_PET-MAD": {"cyclo[C(CH)CCHCH]*": 3, "cyclo[CCH(CCH)CH]*": 1, "CCHCHCC* + H*": 1, "cyclo[CCCHCHCH]*": 1}, "formation_energy_eV": {"reaction": "5 CH4(g) → CHCCHCHC* + 8.5 H2(g)", "rev-vdW-DF2": 5.26, "r²SCAN+rVV10": 5.92, "optB88-vdW": 5.09, "RPBE": 6.7, "range": "1.61 eV, 28% of their mean size (0.83 eV without RPBE)", "signs": "agree"}, "in_rev-vdW-DF2": {"bonded": "C to 4 Al; C to 2 Al (×2)", "bonds_to_the_slab_Å": {"C1–Al(s)": [2.08, 2.08, 2.11, 2.13], "C6–Al(s)": [2.03, 2.1], "C7–Al(s)": [2.01, 2.05]}, "own_bonds_Å": {"C1–C2": 1.5, "C2–H3": 1.1, "C2–C4": 1.39, "C4–H5": 1.1, "C4–C6": 1.47, "C6–C7": 1.5, "C7–H8": 1.1}, "bader_charge_e": -4.6, "bader_charges_e": {"C1": -2.16, "C2": -0.08, "H3": 0.01, "C4": -0.06, "H5": 0.01, "C6": -1.1, "C7": -1.25, "H8": 0.01}, "work_function_eV": {"clean": 3.87, "with_it": 3.9}, "largest_move_of_a_slab_atom_Å": 0.32, "wavenumbers_cm-1": "118 220 251 295 381 404 423 462 499 565 678 696 726 886 903 990 1056 1119 1174 1321 1395 2928 2975 3008", "poses_and_their_eV_above_it_on_the_structures_mesh": [["C to 4 Al; C to 2 Al (×2)", 0.0], ["C to 4 Al; C to 1 Al (×2)", 0.11]], "structure_Å": "C1 0.00 0.00 0.90; C2 0.72 -0.09 2.21; H3 0.24 0.35 3.09; C4 1.93 -0.73 2.39; H5 2.29 -0.83 3.42; C6 2.74 -1.33 1.32; C7 3.39 -2.67 1.45; H8 3.55 -3.06 2.47; Al(s) -1.71 0.99 0.11; Al(s) 1.51 -0.94 -0.24; Al(s) 0.87 1.64 -0.05; Al(s) -1.04 -1.58 0.02; Al(s) 4.13 -0.27 0.15; Al(s) 4.93 -3.06 0.15; Al(s) 2.27 -3.71 0.14"}, "run_times": ["a search for a fragment's poses with the learned potential PET-MAD (98 atoms): 951 s on 16 vCPUs (Intel Xeon).", "relaxations with a learned potential, and not DFT (98 atoms): 33 s on one shared H100.", "rev-vdW-DF2 relaxation of a slab, 3 runs (90 to 98 atoms): 31 to 124 s each on 16 vCPUs (AMD EPYC, Intel Xeon).", "rev-vdW-DF2 single point on a slab, with a search for lower electronic states, 3 runs (90 to 98 atoms): 43 to 650 s each on 16 vCPUs (AMD EPYC, Intel Xeon).", "r²SCAN+rVV10 single point on a slab, with a search for lower electronic states, 2 runs (90 to 98 atoms): 135 to 437 s each on 16 vCPUs (AMD EPYC, Intel Xeon).", "optB88-vdW single point on a slab, with a search for lower electronic states, 2 runs (90 to 98 atoms): 32 to 87 s each on 16 vCPUs (AMD EPYC, Intel Xeon).", "RPBE single point on a slab, with a search for lower electronic states, 2 runs (90 to 98 atoms): 42 to 47 s each on 16 vCPUs (AMD EPYC, Intel Xeon).", "rev-vdW-DF2 force constants of an adsorbate by finite differences in the DFT code, 2 runs (98 atoms): 383 to 824 s each on 16 vCPUs (AMD EPYC)."]}